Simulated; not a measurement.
{"formula": "Bi2MgTiO6", "space_group": "P1", "property": "relaxed structure and formation energy", "method": {"name": "r²SCAN", "program": "dft", "known_error": "On oxides and halides in our tests, it missed measured formation enthalpies by 0.07 eV per atom and volumes by 1% on average. Its competing phases and elements may have used any of our builds. Put on one zero, their energies agreed within 0.13 meV per atom in nine of ten, but about one magnetic run in fifty ended in another state."}, "notes": ["A learned potential took the relaxation's first steps, and DFT finished it. No distortion of lower symmetry was looked for, except any that an order of spins or orbitals brings, so the crystal may be unstable against one.", "The values with spin–orbit coupling rest on a further run, with no atom moved. All the others leave it out. In our tests on four compounds of Pb, formation energies lay 0.12 eV per atom below measured enthalpies on average without the coupling, and 0.03 below with it.", "The hull is built from a list of measured and predicted phases of these elements, in the same method. Most of those were relaxed by a learned potential and then loosely by DFT, which in a few left the potential's cell as it was.", "In our tests the cohesive energies of 22 transition metals missed by 0.4 eV per atom on average, and a compound carries its elements' errors in proportion.", "Without spin–orbit coupling, which lowers free atoms of Tl, Pb, Bi and Po, the cohesive energy is too high.", "A label such as Bi1 counts that element's sites, in the structure's order.", "With spin–orbit coupling a gap in r²SCAN is usually too narrow, so it needn't be nearer the real one than the gap without."], "structure": {"cell": {"a": 5.42, "b": 5.426, "c": 5.935, "alpha": 62.75, "beta": 64.53, "gamma": 88.65}, "sites": [["Bi", "1a", 0, 0, 0], ["Bi", "1a", 0.4697, 0.5579, -0.0047], ["Mg", "1a", 0.3232, 0.8434, 0.4232], ["Ti", "1a", 0.8179, 0.3208, 0.409], ["O", "1a", 0.1292, 0.644, 0.3057], ["O", "1a", 0.144, 0.1694, 0.2811], ["O", "1a", 0.1557, 0.6868, 0.8373], ["O", "1a", 0.6428, 0.646, 0.3012], ["O", "1a", 0.6451, 0.1497, 0.2929], ["O", "1a", 0.6525, 0.1139, 0.7907]], "relaxed_in": "r²SCAN", "before_relaxation": {"source": "a calculated one from the Alexandria database", "space_group": "P1", "cell": {"a": 5.451, "b": 5.46, "c": 6.044, "alpha": 63.32, "beta": 65.79, "gamma": 88.58}, "sites": [["Bi", "1a", 0, 0, 0], ["Bi", "1a", 0.4732, 0.5599, 0.0003], ["Mg", "1a", 0.329, 0.8479, 0.4224], ["Ti", "1a", 0.8261, 0.3213, 0.4053], ["O", "1a", 0.1337, 0.6458, 0.3029], ["O", "1a", 0.1496, 0.1742, 0.2702], ["O", "1a", 0.1682, 0.7024, 0.8241], ["O", "1a", 0.6481, 0.6487, 0.2946], ["O", "1a", 0.6497, 0.1572, 0.2848], ["O", "1a", 0.6726, 0.1151, 0.7757]]}}, "values": {"formation_energy_eV_per_atom": -2.241, "energy_above_hull_meV_per_atom": 25, "cohesive_energy_eV_per_atom": 5.04, "band_gap_eV": 2.72, "gap_is_direct": false, "least_direct_gap_eV": 3.14, "density_g_per_cm3": 7.12, "volume_Å3_per_atom": 13.68, "magnetic_order": "none", "formation_energy_with_spin_orbit_eV_per_atom": -2.151, "band_gap_with_spin_orbit_eV": 2.44, "least_direct_gap_with_spin_orbit_eV": 2.87, "dimensions_of_bonding": 3, "is_polar": true, "nearest_neighbours_Å": {"Ti–O": 1.78, "Mg–O": 1.95, "Bi–O": 2.17}, "neighbours": {"Bi1": "6 O at 2.17 to 2.61 Å", "Bi2": "6 O (3 at 2.18 to 2.23 and 3 at 2.59 to 2.70 Å) [1 more O at 3.13 Å]", "Mg": "5 O at 1.95 to 2.05 Å [MgO₅ square pyramid]", "Ti": "5 O at 1.78 to 2.14 Å [TiO₅ square pyramid; 1 more O at 2.73 Å]", "O1": "1 Mg at 2.03 Å, 1 Ti at 2.14 Å and 2 Bi at 2.20 and 2.31 Å", "O2 and O4": "1 Ti at 1.93 to 1.96 Å, 1 Mg at 2.01 to 2.05 Å and 2 Bi (1 at 2.17 to 2.18 and 1 at 2.59 to 2.61 Å)", "O3": "1 Mg at 1.95 Å and 2 Bi at 2.23 and 2.29 Å", "O5": "1 Ti at 1.84 Å, 1 Mg at 2.05 Å and 2 Bi at 2.39 and 2.59 Å", "O6": "1 Ti at 1.78 Å and 2 Bi at 2.59 and 2.70 Å"}, "shortest_distances_of_other_pairs_Å": {"Bi–Ti": 3.17, "Bi–Mg": 3.28, "Bi–Bi": 3.46, "Mg–Ti": 3.72}, "lowest_mixture_of_other_formulas": [{"formula": "Bi12TiO20", "space_group": "I23", "share_of_atoms": 0.55, "formation_energy_eV_per_atom": -1.485, "structure_is_from": "the Materials Project"}, {"formula": "MgTiO3", "space_group": "R-3", "share_of_atoms": 0.417, "formation_energy_eV_per_atom": -3.241, "structure_is_from": "the Materials Project"}, {"formula": "MgO", "space_group": "Fm-3m", "share_of_atoms": 0.033, "formation_energy_eV_per_atom": -2.973, "structure_is_from": "the Materials Project"}], "energy_above_that_mixture_meV_per_atom": 25}, "notes_on_the_results": {"notes": ["Through its 6 O, each Bi shares edges with 2 Bi, 2 Mg and 2 Ti, and corners with 2 Bi (Bi–O–Bi 112°), 1 Mg and 1 Ti. Through its 5 O, Mg shares edges with 4 Bi, and corners with 2 Bi and 4 Ti. Through its 5 O, Ti shares edges with 4 Bi, and corners with 2 Bi and 4 Mg.", "The formation energy is relative to rhombohedral Bi, hcp Mg, ω-Ti (lower in r²SCAN than its usual form) and O₂ molecules.", "Another structure of this formula, one from the Materials Project in space group R3, lies 11 meV per atom below the crystal. That structure has a formation energy of −2.252 eV per atom and 12.6 Å³ per atom, and is listed with 10 atoms in its primitive cell. On its own mesh of k-points, that structure's gap is 3.2 eV in r²SCAN.", "No moments survive from a start with parallel spins.", "The band gap is indirect, from the zone-boundary point k = (0.5, −0.5, 0) to the zone-boundary point k = (0, 0, 0.5). The least direct gap lies at the zone-boundary point k = (0, 0, 0.5). Here k is in the reciprocal axes of the conventional cell.", "Without spin–orbit coupling, a wide gap in r²SCAN of an oxide of Bi is typically within about 10% of the measured edge of absorption."]}, "run_times": {"relaxation_and_ground_state": ["The learned potential PET-MAD, first guess at the structure, which DFT may not use (10 atoms): 18 s on 4 vCPUs (AMD EPYC).", "r²SCAN single point, 2 runs (10 atoms): 8 s (48 k-points) and 18 s (80 k-points, spin-polarised) on 4 vCPUs (AMD EPYC).", "r²SCAN single point (10 atoms, 294 k-points): 11 s on 16 vCPUs (AMD EPYC).", "r²SCAN relaxation (10 atoms, 80 k-points, 7 steps): 9 s on 16 vCPUs (AMD EPYC).", "r²SCAN single point with band energies (10 atoms, 72 k-points, bands at 259 k-points): 16 s on 16 vCPUs (AMD EPYC).", "r²SCAN single point with band energies, 2 runs (10 atoms, 72 k-points): 13 s (bands at 30 k-points) and 14 s (bands at 44 k-points) on 4 vCPUs (AMD EPYC).", "r²SCAN+SOC single point with band energies, 2 runs (10 atoms, 48 k-points): 9 s (bands at 13 k-points) and 10 s (with a search for the band edges over many further k-points) on 16 vCPUs (AMD EPYC).", "Together these used 19 vCPU-minutes."]}}